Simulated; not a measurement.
{"formula": "ZnTi(BO3)2", "space_group": "P2_1/c", "property": "orbital make-up of the electronic states", "method": {"name": "r²SCAN, with Löwdin's projections of the states", "program": "our DFT code", "known_error": "In our tests on 61 crystals, our DFT code and VASP agreed within 0.05 eV on a centre and 1 point on a share nine times in ten, but another choice of orbitals often changes a share by 10 to 60% of itself, and typically moves a centre by 0.1 eV, or by 0.3 for an early metal's d and 0.7 for a metal's p."}, "notes": ["Our DFT code projects the states on free atoms' orbitals, made orthogonal by Löwdin's method, and our own script averages over energy, so counts and shares are approximate.", "A shell's centre is the mean energy of the middle 80% of its filled states, over all its element's atoms, and its marks are the means around their 10% and 90% points. Its count includes its share of the bonds, so a formally empty shell has one too.", "What a shell has below the lowest energy that is counted, as in the 2s bands of N, O and F, is left out, so its count can be short.", "In our tests against measurement (in arXiv:1505.05245 and arXiv:2007.11150), r²SCAN put the d states of Zn and Cd 1.6 to 3.2 eV too high.", "Energies are from the valence-band top, and states are counted down to −12 eV, or −17 for Zn 3d. A shell may have gaps between its marks, so its centre is a mean and needn't be a level. Weight in a distant band can pull a mark far out, and the centre too.", "The shares of the highest filled and the lowest empty state are means over any states that are degenerate with them. Those within 0.3 eV can differ, since a flatter band nearby can outweigh that state.", "The rest of the states lies in shells that aren't named, such as most elements' outer s, or in no orbital, as between the atoms. Most metals' empty p shells aren't projected on, so their neighbours' counts and shares take in part of that weight.", "The remaining notes are on the crystal's structure and ground state.", "In a wide-gap oxide of Ti, V, Nb, Ta, Mo or W, the gap in r²SCAN is typically 0 to 15% below the measured edge of absorption, by our tests."], "values": {"filled_shells": {"Zn 3d": {"electrons_per_atom": 9.9, "centre_eV": -4.08, "lower_mark_eV": -5.3, "upper_mark_eV": -2.2}, "Ti 3d": {"electrons_per_atom": 1.9, "centre_eV": -3.59, "lower_mark_eV": -6.4, "upper_mark_eV": -0.9}, "B 2p": {"electrons_per_atom": 1.0, "centre_eV": -4.86, "lower_mark_eV": -6.3, "upper_mark_eV": -2.2}, "O 2p": {"electrons_per_atom": 5.0, "centre_eV": -3.08, "lower_mark_eV": -6.2, "upper_mark_eV": -0.5}}, "shares_within_0.3_eV_of_the_valence_band_top_percent": {"O 2p": 92, "Zn 3d": 4, "Ti 3d": 3, "the rest": 1}, "shares_within_0.3_eV_of_the_conduction_band_bottom_percent": {"Ti 3d": 86, "O 2p": 9, "B 2p": 1, "the rest": 4}, "shares_of_the_highest_filled_state_percent": {"O 2p": 91, "Zn 3d": 8, "the rest": 1}, "shares_of_the_lowest_empty_state_percent": {"Ti 3d": 87, "O 2p": 7, "B 2p": 1, "the rest": 5}}, "structure": {"cell": {"a": 4.433, "b": 5.65, "c": 8.614, "beta": 119.54}, "sites": [["Zn", "2a", 0, 0, 0], ["Ti", "2d", 0.5, 0, 0.5], ["B", "4e", 0.2483, 0.1294, 0.7472], ["O", "4e", 0.0642, 0.6735, 0.904], ["O", "4e", 0.2742, 0.1959, 0.9081], ["O", "4e", 0.4766, 0.5385, 0.7628]], "relaxed_in": "r²SCAN", "starting_structure": "a calculated one from the Open Quantum Materials Database"}, "ground_state": {"method": "r²SCAN", "program": "our DFT code", "energy_above_hull_meV_per_atom": 72, "magnetic_order": "none"}, "run_times": {"this_property": ["Our DFT code, r²SCAN single point with density of states (20 atoms, 120 k-points, 1,040-point k-mesh for the density of states): 32 s on 16 vCPUs (AMD EPYC)."]}}